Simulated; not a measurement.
{"formula": "Ag6PtCl12", "space_group": "R-3", "property": "relaxed structure and formation energy", "method": {"name": "r²SCAN+rVV10", "program": "dft", "known_error": "On compounds with a large volume per atom in our tests, it missed measured formation enthalpies by 0.06 eV per atom and volumes by 1.7% on average. Its competing phases and elements may have used any of our builds. Put on one zero, their energies agreed within 0.13 meV per atom in nine of ten, but about one magnetic run in fifty ended in another state."}, "notes": ["The values with spin–orbit coupling rest on a further run, with no atom moved. All the others leave it out.", "The hull is built from a list of measured and predicted phases of these elements, in the same method. Most of those were relaxed by a learned potential and then loosely by DFT, which in a few left the potential's cell as it was.", "In our tests the cohesive energies of 22 transition metals missed by 0.4 eV per atom on average, and a compound carries its elements' errors in proportion.", "The states at the Fermi level are averaged over about 0.1 eV.", "A label such as Cl1 counts that element's sites, in the structure's order.", "The formation energy is relative to fcc Ag, fcc Pt and Cl₂ molecules.", "Our list of phases has no other structure of this formula, so none was compared."], "caution": "Some of these results are doubtful; see the notes after them.", "values": {"formation_energy_eV_per_atom": -0.657, "energy_above_hull_meV_per_atom": 21, "cohesive_energy_eV_per_atom": 2.81, "band_gap_eV": 0.0, "states_at_fermi_level_per_eV_per_atom": 0.45, "unenhanced_sommerfeld_coefficient_mJ_per_K2_per_mol_of_atoms": 1.06, "density_g_per_cm3": 4.91, "volume_Å3_per_atom": 22.58, "magnetic_order": "none", "formation_energy_with_spin_orbit_eV_per_atom": -0.659, "band_gap_with_spin_orbit_eV": 0.0, "states_at_fermi_level_with_spin_orbit_per_eV_per_atom": 0.45, "dimensions_of_bonding": 3, "is_polar": false, "nearest_neighbours_Å": {"Pt–Cl": 2.33, "Ag–Cl": 2.49}, "neighbours": {"Ag": "7 Cl at 2.49 to 3.31 Å", "Pt": "6 Cl at 2.33 Å [PtCl₆ octahedron]", "Cl1": "4 Ag (3 at 2.49 to 2.65 and 1 at 3.07 Å)", "Cl2": "1 Pt at 2.33 Å and 3 Ag (1 at 2.69, 1 at 3.00 and 1 at 3.31 Å)"}, "shortest_distances_of_other_pairs_Å": {"Ag–Ag": 3.8}, "lowest_mixture_of_other_formulas": [{"formula": "Ag2PtCl6", "space_group": "R-3", "share_of_atoms": 0.474, "formation_energy_eV_per_atom": -0.721, "structure_is_by_analogy": true}, {"formula": "Ag3Cl5", "space_group": "C2/m", "share_of_atoms": 0.281, "formation_energy_eV_per_atom": -0.621, "structure_is_by_analogy": true}, {"formula": "Ag3Cl4", "space_group": "P-1", "share_of_atoms": 0.246, "formation_energy_eV_per_atom": -0.66, "structure_is_by_analogy": true}], "energy_above_that_mixture_meV_per_atom": 21}, "structure": {"cell": {"a": 11.246, "c": 11.749}, "sites": [["Ag", "18f", 0.0261, 0.2606, 0.6412], ["Pt", "3a", 0, 0, 0], ["Cl", "18f", 0.0115, 0.2012, 0.3848], ["Cl", "18f", 0.0299, 0.182, 0.8849]], "relaxed_in": "r²SCAN+rVV10", "before_relaxation": {"source": "a calculated one from the Alexandria database", "space_group": "R-3", "cell": {"a": 11.215, "c": 13.407}, "sites": [["Ag", "18f", 0.0288, 0.2616, 0.6495], ["Pt", "3a", 0, 0, 0], ["Cl", "18f", 0.014, 0.2013, 0.3846], ["Cl", "18f", 0.0373, 0.1858, 0.8981]]}}, "notes_on_the_results": {"notes": ["DFT reaches this structure both by itself and after a learned potential has taken the relaxation's first steps. No distortion of lower symmetry was looked for, except any that an order of spins or orbitals brings, so the crystal may be unstable against one.", "Through its 7 Cl, Ag shares edges with 8 Ag and 1 Pt, and corners with 2 Ag and 1 Pt. Through its 6 Cl, Pt shares edges with 6 Ag, and corners with 6 Ag.", "The crystal's strongest bonds, judged by their lengths, formed layers before its relaxation, and now form a three-dimensional network. A bond that joins them, Ag–Cl, has shortened from 3.45 to 3.00 Å.", "No lower state came from starting with parallel or opposed spins.", "Any gap is under 0.05 eV. Its Fermi level lies about 0.2 eV below a gap of about 1.0 eV, with 2 holes between them for every 19 atoms.", "In our runs, under 1% of the halogen-rich crystals that began from a measured structure were metals without moments. So the real crystal may distort, split its valences or take moments, and have a gap, though HSE06 seldom opened one in such a metal's own structure."]}, "run_times": {"relaxation_and_ground_state": ["The learned potential PET-MAD, first guess at the structure, which DFT may not use (19 atoms): 20 s on 4 vCPUs (Intel Xeon).", "r²SCAN+rVV10 single point, 16 runs (spin-polarised): from 7 s (19 atoms, 3×3×3 k-mesh) to 30 s (19 atoms, 54 k-points, light settings) on 16 vCPUs (Intel Xeon), summing to 5.4 min.", "r²SCAN+rVV10 single point (19 atoms, 54 k-points, light settings): 18 s on 4 vCPUs (Intel Xeon).", "r²SCAN+rVV10 relaxation, 4 runs (19 atoms): from 11 s (32 k-points, 6 steps) to 43 s (100 k-points, 8 steps) on 16 vCPUs (Intel Xeon), summing to 93 s.", "r²SCAN+rVV10 single point with band energies (19 atoms, 128 k-points, bands at 109 k-points): 58 s on 16 vCPUs (Intel Xeon).", "r²SCAN+rVV10 single point with density of states (19 atoms, 54 k-points, 432-point k-mesh for the density of states): 33 s on 16 vCPUs (Intel Xeon).", "r²SCAN+rVV10+SOC single point with density of states (19 atoms, 54 k-points, 432-point k-mesh for the density of states): 6.5 min on 16 vCPUs (Intel Xeon).", "Together these used 4.0 vCPU-hours."]}}